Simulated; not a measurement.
{"reaction": "[Zr(C₂O₄)(H₂O)₆]²⁺ ⇌ [Zr(C₂O₄)(OH)(H₂O)₄]⁺ + H₂O + H⁺", "what": "Loss of a proton from Zr(IV) with 1 × oxalate, at a net charge of +2", "ligand": {"name": "oxalate", "as_a_neutral_molecule": "C₂H₂O₄", "SMILES_without_its_movable_protons,_and_with_its_donors_numbered": "[O-:1]C(=[O:2])C([O-:3])=[O:4]"}, "about": "An equilibrium in water at 25 °C and infinite dilution, of the sort that decides what wet etches, cleans and polishes dissolve and keep in solution. A complex here has one central atom, and is given in its lowest form found, with whatever number of bound waters that has. Ions and ligands are crossed to fill series, so many of these species would really precipitate, polymerise or react further, or form too slowly to be seen, and none of that is considered.", "series": ["Loss of a proton from M(IV) with 1 × oxalate, at a net charge of +2", "Loss of a proton from Zr(IV) with 1 × L, at a net charge of +2", "Loss of a proton from Zr(IV) with n × oxalate, at a net charge of +2", "Loss of a proton from Zr(IV) with 1 × oxalate, at a net charge of q"], "method": {"solvent": "There are two models of the water, both inside a continuum. The fuller one gives each solute 12 explicit outer waters, beyond any that are bound to its centre. The other has no outer waters. The continuum has no hydrogen bonds, and hydrates small or highly charged ions too weakly, so without outer waters a reaction that neutralises charge is often too favourable by many powers of ten.", "structures": "The learned potential OrbMol-v2, with a cheap continuum and corrections from DFT, searched the number of bound waters, the donors, the protons' places, the shape and the conformation. The lowest forms were then relaxed in B3LYP-D4 by PySCF, in C-PCM water with SMD's radii, with def2-SVP on H to F, def2-TZVP on heavier atoms (less the main groups' f functions), and diffuse functions on N, chalcogens and halogens. They were ranked by their free energy in ωB97M-V, the main method, less 8 kJ/mol for each bound water, which is our estimate of its gain from outer waters. The lowest was given outer waters, as were any close second and any likely form with one or two more bound waters, which may last only among outer ones. The lowest of those was then taken, by that method and the potential's vibrations, or by DFT's own where those were in doubt. It's used in every method. The model with no outer waters uses the form from which that cluster was begun, which needn't be its own lowest. Except under its clusters, a species is described below as it is with no outer waters.", "outer_waters": "The learned potential searched about 250 arrangements of the outer waters on that form, and B3LYP-D4 relaxed the whole of the likeliest cluster in which the solute keeps its protons and ligands. Its vibrations are from one-sided differences of DFT's forces, less the potential's estimate of their anharmonic error. A solute X has the chemical potential of X(H₂O)₁₂, less that of (H₂O)₁₂ at a twelfth of the liquid's concentration. One minimum so stands for the liquid's many arrangements. Bound waters may come off as it relaxes, which leaves more than 12 outer ones, and those further ones are subtracted at water's own chemical potential. The solute's conformation isn't searched again among the waters, so it may keep an inner hydrogen bond that they would really open. A free ligand, or an ion with only water's ligands, usually has the mean of two or three independent searches. Any CCSD(T) value with outer waters is ωB97M-V's, plus what CCSD(T) changes in the reaction without them, in which each proton is for this counted as H₃O⁺ less H₂O. There is none if a species has another form among the waters.", "free_energies": "All methods share the terms for nuclear motion: a rigid rotor with B3LYP-D4's unscaled harmonic vibrations, from differences of its forces, with Grimme's free-rotor entropy for modes under about 100 cm⁻¹. Small imaginary wavenumbers, which waters' nearly free turns often give, count as real. The terms include the spin's multiplicity and the symmetry number, which for a complex and its clusters is that of its donors on the nearest ideal polyhedron, halved if it's chiral and its ligand isn't. A linear complex has the whole molecule's, if that is larger. Other forms, conformers and orbital degeneracy aren't counted. Solutes are at 1 mol/L, and water is the pure liquid.", "stand_ins": "So it searched again, with a closed-shell element standing in for the centre, for the outer waters of [Zr(C₂O₄)(H₂O)₆]²⁺, and for the outer waters of [Zr(C₂O₄)(OH)(H₂O)₄]⁺. DFT relaxed both results with the real element, and the second was taken if it was clearly lower or a new form.", "energies": "Final energies are single points by PySCF, in the def2-TZVPD basis with density fitting, in SMD's continuum of water at 25 °C, with SMD18's radii for Br and I and at least 2 Å for each metal. Elements past Kr have def2's scalar-relativistic core potentials, and there is no other relativity, no spin–orbit coupling and no counterpoise correction. The second continuum is C-PCM, with 1.2 times the van der Waals radii (1.32 Å for H, and at least 2.4 Å for metals) and no surface tensions. The values in a vacuum are on the same structures. There most ions with two or more negative charges don't bind their last electrons, which only the basis holds in. CCSD(T) is a composite estimate of its basis limit in a vacuum, with ωB97M-V's solvation energy added: Hartree–Fock in quadruple zeta, MP2's correlation extrapolated from triple and quadruple zeta (both by PySCF), and Psi4's DLPNO-CCSD(T) less its local MP2 in triple zeta, with its normal cut-offs, but for a tight one on pairs and looser ones on triples. The bases are jun-cc-pV(n+d)Z for H, B to F and Al to Cl, cc-pwCVnZ for the d block, and aug-cc-pwCVnZ less its highest diffuse shell for the heavier p block, with core potentials from Cu on. The d block's outer cores and the heavier p block's d shells are correlated, and other cores are frozen. On 14 small reactions of ours, the local approximation was 0.014 eV (0.6% of their mean size) from canonical CCSD(T) on average, and at most 0.04 eV (3%), and bound every complex a little too weakly. ", "water": "With outer waters, a water molecule's chemical potential is the step from (H₂O)₁₂ to (H₂O)₁₃, by the means of about 16 searches of each. Without them, it's that of one molecule in the continuum, at 55.34 mol/L.", "protons": "With outer waters, the proton's chemical potential is calculated, as the step from (H₂O)₁₂ to H⁺(H₂O)₁₂. Without them it isn't calculated: its hydration free energy is −1112.5 kJ/mol, which Tissandier and colleagues derived from measurements (as given by Kelly, Cramer and Truhlar, J. Phys. Chem. B 111, 408).", "properties": "Charges, spins and Wiberg's bond orders are of ωB97M-V's orbitals in SMD, in intrinsic atomic orbitals that are built on the free atoms' Hartree–Fock orbitals. The frontier levels are that calculation's too, where the lowest empty one is often a diffuse state, and the dipole is about the centre of mass.", "tests": "Of 464 species that were searched again with twice the starts, 13 came out over 14 kJ/mol lower with outer waters, which is 2.5 powers of ten in a constant, and 13 as much higher. The largest fall was 25 kJ/mol. Of 925 searches of outer waters on ions that had several, 1 ended over 25 kJ/mol above their middle one, or the lower of two. Such a stray is left out, but wouldn't be noticed in a complex with a ligand, which nearly always has only one. In 189 reactions with no outer waters, ωB97M-V/def2-QZVPPD was 2.9 kJ/mol from the main method on average (4.2% of their free energies' mean size). In 189 reactions with no outer waters, ωB97M-V by Psi4 was 0.9 kJ/mol from the main method on average (1.3% of their free energies' mean size).", "runs": "The runs below include those on rival forms, whose warnings needn't apply to the forms that are used."}, "results": [{"model": "with 12 outer waters", "equation": "[Zr(C₂O₄)(H₂O)₆]²⁺ ⇌ [Zr(C₂O₄)(OH)(H₂O)₄]⁺ + H₂O + H⁺", "known_error": "Against 183 pKa values of complexes and oxoacids that were measured, or follow from measured constants, ωB97M-V's values with 12 outer waters were 1.6 powers of ten off on average (26% of their mean size), with a mean error of −0.3. The other methods' average misses were: PBE0-D3(BJ) 2.2, r²SCAN-D4 2.6, CCSD(T) 2.1 (on 81). Between like-charged cases that differ only in the ion or the ligand, the 1548 changes were off by 55% of their measured mean size, and 90% of the 1221 of a power of ten or more had the right sign. Within one oxidation state, the 563 changes were off by 80% of their measured mean size, and 85% of the 362 of a power of ten or more had the right sign. The check of ωB97M-V, whose marks were 2 powers of ten, 50% and 85%, was missed. For the 27 with this case's charges, the mean error was −0.4, with a standard deviation of 1.6. For the 2 with this ion, the mean error was −2.1. Too few have this ligand to give an error for those.", "scatter": "Independent searches of one solute's outer waters scatter by about 6 kJ/mol, which here is a standard deviation of about 1.4 in the value.", "pKa": {"ωB97M-V": -0.4, "PBE0-D3(BJ)": -4.5, "r²SCAN-D4": -2.8, "CCSD(T)": -0.4}, "agreement": "The 4 methods agree in sign, and span 4.1. They share the structures and the model of the water, whose errors aren't in that spread."}, {"model": "with no outer waters", "equation": "[Zr(C₂O₄)(H₂O)₆]²⁺ ⇌ [Zr(C₂O₄)(OH)(H₂O)₄]⁺ + H₂O + H⁺", "known_error": "Against 184 pKa values of complexes and oxoacids that were measured, or follow from measured constants, ωB97M-V's values with no outer waters were 3.7 powers of ten off on average (61% of their mean size), with a mean error of −1.6. The other methods' average misses were: PBE0-D3(BJ) 3.7, r²SCAN-D4 3.6, LC-ωPBE-D3(BJ) 3.8, CCSD(T) 4.3 (on 98). Between like-charged cases that differ only in the ion or the ligand, the 1583 changes were off by 91% of their measured mean size, and 87% of the 1256 of a power of ten or more had the right sign. Within one oxidation state, the 564 changes were off by 118% of their measured mean size, and 85% of the 363 of a power of ten or more had the right sign. The check of ωB97M-V, whose marks were 2 powers of ten, 50% and 85%, was missed. For the 27 with this case's charges, the mean error was −3.1, with a standard deviation of 2.6. For the 2 with this ion, the mean error was −3.8. Too few have this ligand to give an error for those.", "pKa": {"ωB97M-V": -5.9, "PBE0-D3(BJ)": -4.6, "r²SCAN-D4": -4.5, "LC-ωPBE-D3(BJ)": -4.1, "CCSD(T)": -4.3}, "agreement": "The 5 methods agree in sign, and span 1.8, or 31% of ωB97M-V's value. They share the structures and the model of the water, whose errors aren't in that spread.", "in_another_continuum": {"ωB97M-V in C-PCM": -11.8}}], "free_energy's_parts_kJ_per_mol": {"ωB97M-V energy in a vacuum": 613.9, "ωB97M-V SMD solvation": 555.3, "the protons' cited hydration": -1112.5, "B3LYP-D4 nuclear motion, with spin and symmetry": -90.4, "total with no outer waters": -33.7, "ωB97M-V change to the model with outer waters": 31.5, "total with 12 outer waters": -2.2}, "species": [{"species": "[Zr(C₂O₄)(H₂O)₆]²⁺", "spin": "singlet", "coordination_number": 8, "shape": "dodecahedral", "bonds_to_the_centre": [{"donor": "carboxyl O of C₂O₄", "B3LYP-D4_lengths_Å": [2.107, 2.139], "ωB97M-V_bond_orders": [0.59, 0.55]}, {"donor": "H₂O", "B3LYP-D4_lengths_Å": [2.223, 2.235, 2.263, 2.276, 2.288, 2.294], "ωB97M-V_bond_orders": [0.42, 0.41, 0.38, 0.37, 0.36, 0.35]}], "ωB97M-V_charges_e": {"Zr": 1.85, "C₂O₄": -1.23, "H₂O, on average": 0.23}, "most_positive_proton": {"on": "O", "ωB97M-V_charge_e": 0.452, "B3LYP-D4_bond_length_Å": 0.972}, "ωB97M-V_levels_eV": {"highest filled": -10.387, "lowest empty": 0.025}, "ωB97M-V_dipole_D": 30.81, "ωB97M-V_SMD_solvation_energy_kJ_per_mol": -1147.2, "CCSD_T1_diagnostic": 0.0172, "B3LYP-D4_zero_point_energy_kJ_per_mol": 462.1, "symmetry_number": 1, "searched": {"relaxations by the learned potential": 440, "constitutions ranked by DFT": 48, "forms that DFT began to relax": 11}, "other_forms": [{"form": "[Zr(C₂O₄)(H₂O)₅]²⁺", "spin": "singlet", "shape": "capped trigonal prismatic", "donors": {"carboxyl O of C₂O₄": 2, "H₂O": 5}, "free_energy_above_it_with_no_outer_waters_kJ_per_mol": {"ωB97M-V": 13.4, "PBE0-D3(BJ)": 7.1, "r²SCAN-D4": 14.4, "LC-ωPBE-D3(BJ)": 7.7}}, {"form": "[Zr(C₂O₄)(H₂O)₇]²⁺", "spin": "singlet", "shape": "capped square antiprismatic", "donors": {"carboxyl O of C₂O₄": 2, "H₂O": 7}, "free_energy_above_it_with_no_outer_waters_kJ_per_mol": {"ωB97M-V": 32.0, "PBE0-D3(BJ)": 38.6, "r²SCAN-D4": 30.6, "LC-ωPBE-D3(BJ)": 39.2}}, {"form": "[Zr(C₂HO₄)(OH)(H₂O)₄]²⁺", "spin": "singlet", "shape": "pentagonal bipyramidal", "donors": {"carboxyl O of C₂HO₄": 2, "OH": 1, "H₂O": 4}, "the_ligands'_movable_protons_are_on": {"carboxyl O": 1}, "free_energy_above_it_with_no_outer_waters_kJ_per_mol": {"ωB97M-V": 25.1, "PBE0-D3(BJ)": 20.1, "r²SCAN-D4": 26.2, "LC-ωPBE-D3(BJ)": 21.2}}], "B3LYP-D4_harmonic_wavenumbers_cm⁻¹": "14 44 58 67 82 107 122 137 154 166 170 180 186 191 211 218 227 248 251 264 278 284 294 305 312 316 340 345 347 370 385 404 410 455 462 487 557 592 614 630 645 656 669 705 785 850 912 1252 1377 1541 1580 1583 1586 1595 1600 1726 1752 3718 3722 3725 3725 3727 3730 3796 3797 3797 3805 3806 3816", "B3LYP-D4_atoms_Å": "Zr 0.000 0.000 0.000; O 1.145 -1.576 0.802; C 1.292 -1.744 2.085; O 1.946 -2.622 2.618; C 0.515 -0.672 2.900; O -0.113 0.161 2.130; O 0.524 -0.654 4.120; O -0.590 -1.676 -1.423; O 1.761 -0.245 -1.441; O -0.697 1.038 -1.886; O -2.039 -0.774 0.491; O -1.143 1.918 0.528; O 1.577 1.503 0.443; H -0.974 -2.481 -1.034; H 0.071 -1.974 -2.071; H 2.329 -1.024 -1.316; H 1.658 -0.115 -2.399; H -0.595 1.997 -2.010; H -0.589 0.624 -2.759; H -2.721 -0.894 -0.193; H -2.481 -0.421 1.282; H -1.259 2.036 1.486; H -2.022 2.039 0.128; H 2.227 1.758 -0.232; H 1.447 2.252 1.049", "its_clusters_with_outer_waters": [{"hydrogen_bonds_given_to_the_outer_waters": 11, "hydrogen_bonds_taken_from_them": 3, "ωB97M-V_charge_on_them_e": 0.71, "B3LYP-D4_bonds_to_the_centre_Å": {"carboxyl O of C₂O₄": [2.175, 2.195], "H₂O": [2.21, 2.221, 2.233, 2.238, 2.248, 2.284]}, "ωB97M-V_chemical_potential_less_that_with_no_outer_waters_kJ_per_mol": -56.5}], "the_first_cluster's_B3LYP-D4_atoms_Å": "Zr 0.000 0.000 0.000; O 1.654 -1.201 0.743; C 1.912 -1.315 2.007; O 2.840 -1.946 2.492; C 0.898 -0.543 2.891; O -0.007 0.059 2.194; O 0.988 -0.532 4.111; O -0.164 -1.970 -1.048; O 1.525 0.148 -1.693; O -1.199 0.525 -1.809; O -1.876 -0.984 0.629; O -1.303 1.769 0.477; O 1.413 1.678 0.349; H -1.054 -2.265 -1.373; H 0.528 -2.254 -1.688; H 1.710 -0.660 -2.239; H 1.374 0.884 -2.307; H -1.378 1.479 -1.997; H -1.046 0.065 -2.681; H -2.408 -1.469 -0.050; H -2.499 -0.520 1.265; H -1.379 2.151 1.370; H -1.409 2.486 -0.202; H 2.387 1.434 0.318; H 1.269 2.268 1.150; O -3.720 -1.151 -3.637; H -4.208 -0.341 -3.423; H -2.843 -0.847 -3.962; O -0.722 -3.397 -3.983; H -1.393 -3.579 -3.304; H 0.118 -3.639 -3.562; O 2.034 -2.281 -2.655; H 2.881 -2.301 -2.152; H 2.238 -2.502 -3.576; O 3.920 -1.665 -0.759; H 3.121 -1.648 -0.184; H 4.537 -2.272 -0.322; O -3.472 0.230 2.363; H -4.243 0.641 1.942; H -2.939 0.977 2.707; O 3.987 1.027 0.274; H 4.105 0.149 -0.148; H 4.503 1.642 -0.269; O -1.456 2.081 3.256; H -1.595 2.291 4.192; H -0.916 1.260 3.217; O 1.056 3.248 2.447; H 0.171 3.038 2.813; H 1.010 4.183 2.193; O 1.268 3.604 -1.740; H 1.391 2.918 -1.048; H 1.733 3.264 -2.519; O -1.031 -0.702 -4.150; H -0.809 -1.669 -4.140; H -0.565 -0.315 -4.906; O -2.750 -2.438 -1.471; H -3.189 -3.295 -1.361; H -3.186 -1.987 -2.243; O -1.389 3.205 -1.748; H -1.971 3.910 -2.067; H -0.449 3.504 -1.869"}, {"species": "[Zr(C₂O₄)(OH)(H₂O)₄]⁺", "spin": "singlet", "coordination_number": 7, "shape": "pentagonal bipyramidal", "opposite_each_other": ["H₂O and OH"], "bonds_to_the_centre": [{"donor": "carboxyl O of C₂O₄", "B3LYP-D4_lengths_Å": [2.147, 2.149], "ωB97M-V_bond_orders": [0.52, 0.52]}, {"donor": "OH", "B3LYP-D4_lengths_Å": [1.914], "ωB97M-V_bond_orders": [1.11]}, {"donor": "H₂O", "B3LYP-D4_lengths_Å": [2.257, 2.26, 2.269, 2.304], "ωB97M-V_bond_orders": [0.37, 0.37, 0.33, 0.33]}], "ωB97M-V_charges_e": {"Zr": 1.78, "C₂O₄": -1.31, "H₂O, on average": 0.21, "OH": -0.31}, "most_positive_proton": {"on": "O", "ωB97M-V_charge_e": 0.449, "B3LYP-D4_bond_length_Å": 0.972}, "ωB97M-V_levels_eV": {"highest filled": -10.232, "lowest empty": 0.427}, "ωB97M-V_dipole_D": 30.99, "ωB97M-V_SMD_solvation_energy_kJ_per_mol": -561.1, "CCSD_T1_diagnostic": 0.0175, "B3LYP-D4_zero_point_energy_kJ_per_mol": 358.3, "symmetry_number": 1, "searched": {"relaxations by the learned potential": 220, "constitutions ranked by DFT": 32, "forms that DFT began to relax": 9}, "other_forms": [{"form": "[Zr(C₂O₄)(OH)(H₂O)₅]⁺", "spin": "singlet", "shape": "dodecahedral", "donors": {"carboxyl O of C₂O₄": 2, "H₂O": 5, "OH": 1}, "free_energy_above_it_with_no_outer_waters_kJ_per_mol": {"ωB97M-V": 14.4, "PBE0-D3(BJ)": 20.1, "r²SCAN-D4": 11.5, "LC-ωPBE-D3(BJ)": 20.9}}], "B3LYP-D4_harmonic_wavenumbers_cm⁻¹": "36 44 84 92 94 106 130 142 145 149 171 178 186 215 221 239 247 259 261 274 285 292 312 321 340 348 361 375 391 489 525 544 570 590 609 627 671 784 854 912 1273 1391 1540 1559 1567 1567 1712 1736 3732 3735 3737 3739 3810 3815 3818 3823 3867", "B3LYP-D4_atoms_Å": "Zr 0.000 0.000 0.000; O 1.195 1.722 -0.477; C 2.484 1.648 -0.568; O 3.240 2.572 -0.833; C 3.012 0.208 -0.297; O 4.204 -0.057 -0.333; O 2.054 -0.624 -0.041; O -1.281 1.856 0.152; O 0.199 0.392 2.226; O 0.139 -2.138 0.709; O -0.521 -0.460 -1.784; O -2.097 -0.706 0.644; H -2.061 1.913 0.728; H -0.827 2.715 0.186; H -0.286 1.106 2.672; H 0.301 -0.331 2.868; H -0.572 -2.548 1.230; H 0.988 -2.485 1.031; H -1.008 -0.766 -2.558; H -2.422 -0.450 1.524; H -2.827 -0.545 0.023", "forms_compared_with_outer_waters": {"about": "Each is from its own search, and as DFT left it. Their free energies are by ωB97M-V and the learned potential's vibrations, and are unsure by about 10 kJ/mol. ", "forms": [{"form": "[Zr(C₂O₄)(OH)(H₂O)₄]⁺", "spin": "singlet", "shape": "pentagonal bipyramidal", "donors": {"carboxyl O of C₂O₄": 2, "H₂O": 4, "OH": 1}, "free_energy_kJ_per_mol": 0}, {"form": "[Zr(C₂O₄)(OH)(H₂O)₅]⁺", "spin": "singlet", "shape": "dodecahedral", "donors": {"carboxyl O of C₂O₄": 2, "H₂O": 5, "OH": 1}, "free_energy_kJ_per_mol": 7}]}, "its_clusters_with_outer_waters": [{"hydrogen_bonds_given_to_the_outer_waters": 9, "hydrogen_bonds_taken_from_them": 3, "ωB97M-V_charge_on_them_e": 0.55, "B3LYP-D4_bonds_to_the_centre_Å": {"carboxyl O of C₂O₄": [2.181, 2.207], "OH": [1.965], "H₂O": [2.186, 2.223, 2.235, 2.298]}, "ωB97M-V_chemical_potential_less_that_with_no_outer_waters_kJ_per_mol": -41.1}], "the_first_cluster's_B3LYP-D4_atoms_Å": "Zr 0.000 0.000 0.000; O 1.351 1.642 0.593; C 2.627 1.568 0.409; O 3.450 2.423 0.709; C 3.046 0.228 -0.256; O 4.226 -0.014 -0.512; O 2.054 -0.552 -0.483; O -1.346 1.753 0.627; O -0.050 -0.334 2.197; O 0.129 -2.181 -0.081; O -0.283 0.620 -1.843; O -2.096 -0.770 -0.098; H -2.115 1.493 1.206; H -0.910 2.502 1.106; H -0.299 0.407 2.824; H -0.355 -1.174 2.637; H -0.631 -2.804 0.068; H 0.961 -2.721 -0.203; H -0.913 1.288 -2.169; H -2.536 -1.141 0.707; H -2.801 -0.308 -0.637; O -3.230 -1.654 2.185; H -4.017 -2.205 2.316; H -2.521 -2.011 2.780; O -3.947 0.418 -1.590; H -4.760 0.608 -1.097; H -3.526 1.297 -1.749; O -1.031 -2.437 3.526; H -0.940 -2.354 4.487; H -0.758 -3.370 3.290; O -0.420 -4.885 2.680; H 0.546 -4.903 2.470; H -0.873 -4.747 1.822; O 4.518 -2.659 -1.259; H 5.304 -3.002 -0.808; H 4.468 -1.705 -1.007; O -3.240 1.086 2.414; H -4.121 1.488 2.421; H -3.377 0.108 2.398; O 2.224 -3.789 -0.406; H 3.078 -3.384 -0.723; H 1.999 -4.468 -1.060; O -2.354 2.609 -1.830; H -2.560 3.543 -1.985; H -2.032 2.543 -0.904; O -0.885 1.591 3.849; H -0.539 2.398 3.415; H -1.808 1.520 3.522; O 0.107 3.543 2.087; H 0.833 3.087 1.605; H 0.208 4.491 1.915; O 2.271 -4.813 2.141; H 2.697 -5.683 2.127; H 2.324 -4.483 1.210; O -1.829 -3.952 0.438; H -2.572 -3.463 0.834; H -2.205 -4.431 -0.317"}], "run_times": ["a search by a learned potential (OrbMol-v2, with a cheap continuum), with single points and forces by B3LYP-D4 in C-PCM water in PySCF, 3 runs (28 to 31 atoms): 566 to 893 s each on 16 vCPUs (AMD EPYC).", "relaxation of the likeliest forms by B3LYP-D4 in C-PCM water, in PySCF, 2 runs (27 to 28 atoms): 803 to 1,255 s each on 16 vCPUs (AMD EPYC, Intel Xeon).", "relaxation of the likeliest forms by B3LYP-D4 in C-PCM water, in PySCF (25 atoms): 441 s on 8 vCPUs (Intel Xeon).", "a search by a learned potential (OrbMol-v2, with a cheap continuum), with single points by B3LYP-D4 in C-PCM water in PySCF (3 atoms): 18 s on 8 vCPUs (AMD EPYC).", "relaxation of the likeliest forms by B3LYP-D4 in C-PCM water, in PySCF (3 atoms): 17 s on 4 vCPUs (AMD EPYC).", "vibrations by B3LYP-D4 in C-PCM water, in PySCF (3 atoms): 5 s on 4 vCPUs (AMD EPYC).", "def2-TZVPD single points in PySCF, in four functionals in SMD water, and in ωB97M-V also in C-PCM and a vacuum, 7 runs (3 to 24 atoms): 11 to 1,325 s each on 4 vCPUs (AMD EPYC, Intel Xeon).", "def2-TZVPD single points in PySCF, in four functionals in SMD water, and in ωB97M-V also in C-PCM and a vacuum, 4 runs (25 to 28 atoms): 520 to 1,595 s each on 8 vCPUs (AMD EPYC, Intel Xeon).", "vibrations by B3LYP-D4 in C-PCM water, in PySCF, 6 runs (21 to 28 atoms): 490 to 1,676 s each on 16 vCPUs (AMD EPYC).", "a search of outer waters by a learned potential (OrbMol-v2, with a cheap continuum), 3 runs (57 to 61 atoms): 1,431 to 1,595 s each on 32 vCPUs (AMD EPYC).", "relaxation with outer waters by B3LYP-D4 in C-PCM water, in PySCF, 4 runs (60 to 61 atoms): 903 to 1,785 s each on 32 vCPUs (AMD EPYC).", "a search of outer waters by a learned potential (OrbMol-v2, with a cheap continuum), with a closed-shell stand-in for the centre, 3 runs (57 to 61 atoms): 1,483 to 1,831 s each on 32 vCPUs (AMD EPYC).", "vibrations with outer waters by B3LYP-D4 in C-PCM water, in PySCF, 6 runs (57 to 61 atoms): 1,852 to 6,325 s each on 32 vCPUs (AMD EPYC, Intel Xeon).", "def2-TZVPD single points in PySCF, in three functionals in SMD water, 3 runs (57 to 61 atoms): 956 to 1,068 s each on 32 vCPUs (AMD EPYC, Intel Xeon).", "relaxation with outer waters by B3LYP-D4 in C-PCM water, in PySCF, 2 runs (57 atoms): 1,510 to 1,522 s each on 16 vCPUs (AMD EPYC)."]}